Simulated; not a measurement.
{"step": "Al(CH3)F2* → Al(CH3)F* + F*", "face": "Rh(211)", "about": "Part of a network of reactions for the thermal atomic layer deposition of Rh on itself. The slab was cut from the crystal at rev-vdW-DF2's lattice (a = 3.811 Å), and is 8.4 Å thick, with its lowest 50% of atoms held. It has (111) terraces three atoms wide, between (100) steps. In rev-vdW-DF2's tests of this slab with Cl, CO and an adatom, a finer k-mesh than the energies' moved an energy of adsorption by up to 0.02 eV (1.3%), a wider cell (where the site was the same) by 0.006 eV (0.4%), and more held layers by 0.03 eV (1.7%), where the percentages are of those energies' mean size. The clean slab has no moment in rev-vdW-DF2, but r²SCAN+rVV10 has a magnetic state that is 2 meV an atom lower, which isn't used.", "method": "Plane-wave PAW DFT in our DFT code. rev-vdW-DF2 made the structures and vibrations, from starts that learned potentials proposed, and r²SCAN+rVV10, optB88-vdW and RPBE are single points on those structures. optB88-vdW is close kin to rev-vdW-DF2, so their agreement shows little, and RPBE has no dispersion, so it binds large fragments too weakly. A star marks what is adsorbed. Each fragment is alone in its cell on a clean face, where a film that grows is crowded and rough. Energies are electronic, with no zero-point energy unless they say so. The slab is Rh72, with its lowest 36 atoms held, in a cell of 1.07 nm² by 25 Å, with a dipole correction. Its k-mesh is 2×2 shifted for structures and 3×3 for energies, which are extrapolated from a Gaussian smearing of 0.2 eV. Each energy had a search for lower electronic states. rev-vdW-DF2's also tested for a magnet, and the other methods have spin only where it found one. Wavenumbers are with the slab held still, so by the reduced mass the stretch of a bond to one of its atoms is too low, by up to about half where that atom is much the lighter. Reactants and products are each at their lowest found, and apart, from runs that aren't among those timed here. Free molecules and solids were relaxed in rev-vdW-DF2 too, in cells and meshes of their own, and each method has one cutoff for them and the slab. Atoms count as bonded within 1.22 times the sum of their covalent radii plus 0.1 Å, and hollows of different stacking aren't told apart.", "search": "The learned potential PET-MAD began 18 scans and 40 guesses with the bonds half made, and refined the lowest, which it also tried at 24 other places. Another learned potential climbed from 32 copies of the lowest tops. DFT tried 4 of the lowest paths, and a lower one may exist. Moves between sites and conformers are taken to be faster than the step. One calculator jumped between all these structures, which is the likely cause of any warning on its trajectory's energy.", "known_errors": ["Against 15 barriers of small molecules on Ru, Rh, Ir and NiAl, derived from measurements (three are those of functionals that match molecular beams, one of them RPBE), the mean absolute error was 0.41 eV (46% of the mean size) in rev-vdW-DF2, 0.50 (55%) in r²SCAN+rVV10, 0.35 (39%) in optB88-vdW and 0.16 (18%) in RPBE. On average rev-vdW-DF2 put the 7 from the gas 0.56 eV (77%) too low, the 5 splittings on the surface 0.29 eV (31%) too low and the 3 recombinations 0.28 eV (22%) too high. In rev-vdW-DF2, 29 differences between them of over 0.2 eV (0.87 on average) were 58% off, and 86% had the right sign. So rev-vdW-DF2 missed our pass mark (0.2 eV and 25%, with differences under 50% off and 85% right in sign). RPBE met it. Trends between faces are barely tested. No measured case had a halogen, a precursor or a large ligand, or was on Mo or a silicide.", "In all 26 whole reactions that were checked against tabulated enthalpies (of metal halides, carbonyls and RuO₄), all four methods put the way from the gaseous precursor to the film too far uphill, by a mean 1.6 to 1.9 eV a molecule (47% to 57% of the mean size). Their spread doesn't show this error, and how it's shared among the steps is unknown.", "A random 162 steps were searched again on PET-MAD alone, about three times as hard and from another seed. In rev-vdW-DF2 its top was over 0.1 eV lower (about 14% of a typical barrier) in 24, and that much higher in 11. Only 10 of the lower ones were converged saddles that lead to the products, and those were at most 0.5 eV lower.", "As a test of the program alone, VASP made r²SCAN+rVV10 single points on the same structures for 1099 steps of smaller fragments without spin. Its barriers differed from our DFT code's by a mean 0.004 eV (0.6% of their mean size), and by at most 0.03."], "outcome": "The top is a saddle that was converged on DFT's forces, with a negative curvature along its mode. DFT relaxations from its two sides gave the structures before and after it. Those could stop at 0.05 eV/Å, so either may be a shelf and no true minimum.", "top_above_the_reactants_eV": {"rev-vdW-DF2": 0.98, "r²SCAN+rVV10": 0.99, "optB88-vdW": 0.97, "RPBE": 1.09, "range": "0.12 eV, 12% of their mean size (0.02 eV without RPBE)"}, "top_above_the_free_molecule_eV": {"rev-vdW-DF2": -0.88, "r²SCAN+rVV10": -1.31, "optB88-vdW": -0.89, "RPBE": 0.05, "range": "1.36 eV, 174% of their mean size (0.43 eV without RPBE)", "signs": "differ, but only by RPBE's"}, "reaction_energy_eV": {"rev-vdW-DF2": 0.72, "r²SCAN+rVV10": 0.69, "optB88-vdW": 0.77, "RPBE": 0.86, "range": "0.17 eV, 22% of their mean size (0.08 eV without RPBE)", "signs": "agree"}, "rates": {"about": "By transition-state theory, at kT/h over the highest in free energy of the top and the two sides, with no tunnelling, diffusion or count of equivalent paths. Where two fragments meet, a constant is per site, and is to be multiplied by both coverages. The adsorbate's atoms vibrate harmonically on a rigid slab, with imaginary modes and those under 50 cm⁻¹ raised to that, which understates the entropy of what is loosely bound.", "°C": [200, 300, 400], "forward": {"rev-vdW-DF2_zero_point_change_to_the_top_eV": -0.04, "rev-vdW-DF2_prefactor_over_the_top_at_300_°C_per_s": "7.0e+12", "log10_rate_constant_per_s": {"rev-vdW-DF2": [2.7, 4.5, 5.8], "r²SCAN+rVV10": [2.6, 4.5, 5.7], "optB88-vdW": [2.9, 4.7, 5.9], "RPBE": [1.6, 3.6, 5.0], "range": [1.3, 1.1, 0.9], "range_without_RPBE": [0.3, 0.2, 0.2]}}, "backward": {"rev-vdW-DF2_zero_point_change_to_the_top_eV": -0.01, "rev-vdW-DF2_prefactor_over_the_top_at_300_°C_per_s": "5.2e+12", "log10_rate_constant_per_s": {"rev-vdW-DF2": [10.0, 10.5, 10.8], "r²SCAN+rVV10": [9.6, 10.2, 10.6], "optB88-vdW": [10.7, 11.1, 11.3], "RPBE": [10.4, 10.8, 11.1], "range": [1.1, 0.9, 0.7], "range_without_RPBE": [1.1, 0.9, 0.7]}}, "from_the_gas": {"about": "Of an ideal gas that is trapped at every collision, and then either leaves or takes this step, on 15 sites a nm².", "collisions_per_site_and_s_at_10_Pa": [9000.0, 8200.0, 7600.0], "log10_chance_per_collision": {"rev-vdW-DF2": [0.0, 0.0, 0.0], "r²SCAN+rVV10": [0.0, 0.0, 0.0], "optB88-vdW": [0.0, 0.0, 0.0], "RPBE": [-4.9, -4.7, -4.5], "range": [4.9, 4.7, 4.5], "range_without_RPBE": [0.0, 0.0, 0.0]}}}, "in_rev-vdW-DF2": {"apart": {"Al(CH3)F2*": "Al to 3 Rh; C to 1 Rh; F to 1 Rh", "Al(CH3)F*": "Al to 4 Rh; C to 1 Rh", "F*": "F to 2 Rh"}, "along_the_path": {"before": {"eV_against_the_top_on_the_structures_mesh": -0.9, "parting_Al1–F6_Å": 1.73, "bonded": "Al to 5 Rh; C to 1 Rh; F to 1 Rh"}, "top": {"eV_against_the_top_on_the_structures_mesh": 0.0, "parting_Al1–F6_Å": 2.53, "bonded": "Al to 3 Rh; F to 2 Rh; F to 1 Rh"}, "after": {"eV_against_the_top_on_the_structures_mesh": -0.12, "parting_Al1–F6_Å": 3.36, "bonded": "Al to 5 Rh; F to 2 Rh; F to 1 Rh"}}, "at_the_top": {"bonds_to_the_slab_Å": {"Al1–Rh(s)": [2.52, 2.72, 2.86], "F6–Rh(s)": [2.13, 2.22], "F7–Rh(s)": [2.37]}, "own_bonds_Å": {"Al1–C2": 1.96, "C2–H3": 1.1, "C2–H4": 1.1, "C2–H5": 1.1, "Al1–F7": 1.75}, "bader_charge_e": 0.01, "bader_charges_e": {"Al1": 2.18, "C2": -0.69, "H3": 0.0, "H4": 0.0, "H5": 0.03, "F6": -0.67, "F7": -0.85}, "work_function_eV": {"clean": 5.15, "with_it": 5.46}, "d_band_centre_of_the_bonded_atoms_when_clean_eV": -1.7, "largest_move_of_a_slab_atom_Å": 0.07, "wavenumbers_cm-1": "143i 51 77 100 102 115 131 146 177 257 348 559 627 637 655 1145 1377 1382 2921 3001 3013", "structure_Å": "Al1 0.00 0.00 1.11; C2 0.04 1.37 2.52; H3 1.07 1.66 2.76; H4 -0.52 2.27 2.22; H5 -0.43 0.95 3.42; F6 -2.47 -0.26 1.59; F7 0.53 -1.55 1.72; Rh(s) -0.49 0.22 -1.35; Rh(s) 1.96 1.07 -0.69; Rh(s) -1.93 -1.56 -0.02; Rh(s) -3.99 0.23 0.04; Rh(s) 0.22 -3.20 0.04"}}, "notes": ["No barrier was sought between the gas and its adsorbed state."], "run_times": ["a search for a fragment's poses with the learned potential PET-MAD (79 atoms): 1,555 s on 16 vCPUs (Intel Xeon).", "a search for a step's saddles with the learned potential PET-MAD (79 atoms): 2,717 s on 16 vCPUs (Intel Xeon).", "rev-vdW-DF2 search for a saddle and its ends in our DFT code, with the learned potential PET-MAD choosing the steps, 2 runs (79 atoms): 740 to 911 s each on 16 vCPUs (AMD EPYC).", "rev-vdW-DF2 relaxation of a slab in our DFT code (72 atoms): 34 s on 16 vCPUs (AMD EPYC).", "rev-vdW-DF2 single point on a slab in our DFT code, with a search for lower electronic states, 3 runs (72 to 79 atoms): 25 to 786 s each on 16 vCPUs (AMD EPYC, Intel Xeon).", "r²SCAN+rVV10 single point on a slab in our DFT code, with a search for lower electronic states, 2 runs (72 to 79 atoms): 122 to 153 s each on 16 vCPUs (AMD EPYC).", "optB88-vdW single point on a slab in our DFT code, with a search for lower electronic states, 2 runs (72 to 79 atoms): 38 to 300 s each on 16 vCPUs (AMD EPYC, Intel Xeon).", "RPBE single point on a slab in our DFT code, with a search for lower electronic states, 2 runs (72 to 79 atoms): 29 to 56 s each on 16 vCPUs (AMD EPYC).", "searches for saddles and their ends with a learned potential, and not DFT (79 atoms): 11 s on one shared H100.", "rev-vdW-DF2 force constants of an adsorbate by finite differences in our DFT code, 2 runs (79 atoms): 290 to 683 s each on 16 vCPUs (AMD EPYC)."]}